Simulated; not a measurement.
{"formula": "MgScGaO4", "space_group": "Imma", "property": "point defect", "of": {"defect": "Li on Mg's site"}, "method": {"name": "r²SCAN supercell at one k-point, searched from several starting structures in PBEsol, relaxed in VASP, given its energies by single points in our DFT code, corrected for its size, and set against HSE06's band edges", "program": "VASP 6.6.1 for the supercells' structures, with our DFT code for their energies, our DFT code for the band edges and the permittivity, and pydefect 0.10.1 for the correction", "known_error": "Twenty-four acceptors' levels were 0.26 eV from measured ones on average, and mostly too deep, and localised holes were up to 0.8 eV too deep; formation energies were 0.5 eV off for Schottky and Frenkel pairs, nearly all in halides, and a like calculation of neutral oxygen vacancies was 0.8 eV off. All those tests but the oxygen vacancies' had VASP's energies for the supercells, and not our DFT code's. The cells weren't relaxed again in our DFT code, which would usually change the energies only slightly. A capture's relaxation and emission peak are more sensitive to that."}, "notes": ["Charges from +1 to −1 were calculated, in a supercell of 84 atoms whose images lie 10.3 Å apart. There, at one mean-value k-point, away from Γ, VASP relaxed nine defect structures with PBEsol, and then, with r²SCAN, the best at each charge that the defect held. A relaxation stops, often at its first step in the second functional, once it is predicted to gain under 4 meV more in the first or 8 meV in the second, and that gain is counted. One that runs out of steps may have up to 50 meV left. The size correction (after Kumagai and Oba) uses a static permittivity of 11.2 to 12.2 by axis.", "The remaining notes are on the crystal's structure and ground state.", "The gap in r²SCAN is typically 20 to 30% too narrow, by our tests."], "caution": "Some of these results are doubtful; see the notes after them.", "structure": {"cell": {"a": 5.943, "b": 6.068, "c": 8.454}, "sites": [["Mg", "4c", 0.25, 0.25, 0.25], ["Sc", "4a", 0, 0, 0], ["Ga", "4e", 0, 0.25, 0.6293], ["O", "8h", 0, 0.007, 0.2468], ["O", "8i", 0.2435, 0.25, 0.0031]], "relaxed_in": "r²SCAN", "starting_structure": "a calculated one from the Alexandria database"}, "values": {"host_band_gap_eV": 4.78, "stable_charges": [0, -1], "further_charges_may_be_stable": true, "transition_levels": [{"charges": "0/-1", "above_valence_band_eV": 1.36, "below_conduction_band_eV": 3.42, "kind": "hole localised at the defect"}], "formation_energy_with_fermi_level_at_valence_band_top_eV": {"0": 1.64, "-1": 3.0}, "formation_energy_with_fermi_level_in_mid_gap_eV": 0.61, "growth_for_these_energies": {"favours_the_defect": "most", "chemical_potentials_from_elements_at_0_K_eV": {"Li": -2.92, "Mg": -4.85}, "in_equilibrium_with": ["the phases into which the crystal would decompose, in its place", "O₂ gas at 1000 K and 1 bar", "solid MgO from the Materials Project", "solid MgGa₂O₄ from OQMD", "solid LiGaO₂ from the Materials Project"]}, "unpaired_electrons": {"0": 1, "-1": 0}, "capture_of_a_carrier": {"charge_before": 0, "captures": "electron", "zero_phonon_line_eV": 3.42, "relaxation_energy_eV": 1.22, "mean_phonon_energy_meV": 56, "huang_rhys_factor": 21.8, "classical_barrier_to_nonradiative_capture_eV": 0.99, "emission_peak_if_radiative_eV": 2.2, "emission_width_at_300_K_eV": 0.69}}, "ground_state": {"method": "r²SCAN", "program": "our DFT code", "energy_above_hull_meV_per_atom": 36, "magnetic_order": "none"}, "notes_on_the_results": {"notes": ["Aligned by the mean electrostatic potential, HSE06's valence-band top lies 0.77 eV below r²SCAN's, and its conduction-band bottom 0.38 eV above r²SCAN's, whose gap is 3.63 eV with the supercell's settings. Unless it is said below, a deep level stays put while those edges move, so its depth changes by that edge's shift.", "The formation energies and levels are from single points in our DFT code with r²SCAN, at the same k-point, on the structures that VASP relaxed: the perfect cell's and the defect's at charges of +1, 0 and −1, and also as the trapped hole distorts it. The elements' energies are our DFT code's too, as the chemical potentials are. The structures, the spins, the orbitals that decide which states count and the relaxation that follows a capture are VASP's. So are r²SCAN's own gap and band edges above, and the energy by which the perfect crystal traps a carrier, which therefore compares only roughly with the energies here.", "At the level (0/−1) the hole is localised on a single O (one with 1 Ga, 1 Li, 1 Mg and 1 Sc neighbours). Its energy is taken from the orbital that it empties, in the distorted cell with that orbital filled, since r²SCAN would spread it out, and moves with the valence-band top from r²SCAN to HSE06. It isn't known whether the defect can turn positive, since no starting structure put a second hole into the first one's distortion.", "At a charge of −1, it has 6 O at 2.11 to 2.15 Å, where Mg had 6 O at 2.09 Å. At a charge of 0 the defect has the localised hole. 78% of its orbital is on one O, with 6% on another O nearby. The first O's bond to Ga, of 1.85 Å, lengthens by 0.08 Å, its bond to Sc, of 2.05 Å, lengthens by 0.21 Å, its bond to Mg, of 2.06 Å, lengthens by 0.09 Å, and its bond to Li, of 2.15 Å, lengthens by 0.33 Å. The O moves 0.19 Å relative to those neighbours.", "These energies put the crystal 36 meV per atom above its competing phases of other formulas, so it is taken as level with them, which narrows the chemical potentials' range or fixes them.", "At a charge of 0 the defect can capture an electron from the conduction-band bottom, which frees 3.42 eV. The atoms then move, by 2.3 amu^½ Å in mass-weighted distance, and give 1.22 eV to phonons, so the emission peaks at 2.20 eV. Of that relaxation, 0.34 eV is the correction for the cell's size, mostly for the ions' polarisation beyond it. The motion and its forces are only those within the cell. By the forces that set off that motion, the phonons' mean energy is 56 meV, and so the Huang–Rhys factor is 22. That makes the band 0.61 eV wide at half its height in the cold, and 0.69 eV at 300 K. The two states' parabolas cross 0.99 eV up, which is the classical barrier to capture without light. Any error in HSE06's gap passes into these energies. Stiff modes rule the phonons' mean energy, so the Huang–Rhys factor is a lower bound. In our tests in GaN, this method's emission peaks were 0.15 to 0.9 eV too low.", "By this method a hole also traps itself in the perfect crystal, by 0.59 eV, so no more than the rest of its depth binds it to the defect.", "With the Fermi level at the valence-band top, the formation energy is 2.96 eV at a charge of +1. By these runs that charge is never stable, and in a larger cell the defect may not keep it.", "O₂ is taken as no richer than at 1000 K and 1 bar, and all else is at 0 K. With the Fermi level less than 1.78 eV below the conduction-band bottom its energy is below zero, so it would form until it had pushed the Fermi level back.", "Only the nearest neighbours are listed, so longer bonds may be left out. HSE06 often makes so wide a gap too narrow, by a few tenths of an eV or, in the widest, by over 2 eV, so levels may lie further from one edge or both than is given, and one just inside the true gap may be missed. The edges' error also passes into the formation energies of charged states, and of those with a shallow or localised carrier."]}, "run_times": {"this_property": ["Our DFT code, r²SCAN single point (14 atoms, 4×4×4 k-mesh): 8 s on 4 vCPUs (Intel Xeon).", "Our DFT code, HSE06 single point with band energies (14 atoms, 45 k-points, bands at 2 k-points): 18 s on 16 vCPUs (AMD EPYC).", "Our DFT code, r²SCAN single point with band energies (14 atoms, 5×5×5 k-mesh, bands at 4 k-points): 10 s on 4 vCPUs (Intel Xeon).", "Our DFT code, r²SCAN DFPT Γ-point phonons, permittivity and Born charges with their ground state (14 atoms, 4×4×4 k-mesh, further k-points of its own for the field's response): 21 s on 16 vCPUs (AMD EPYC).", "pydefect, finite-size charge corrections, 13 runs: 1 to 3 s each on 4 vCPUs (AMD EPYC), summing to 26 s.", "Our DFT code, r²SCAN single point, 5 runs (84 atoms, 1 k-point): from 21 s (charged cell) to 57 s (spin-polarised) on 4 vCPUs (Intel Xeon), summing to 2.6 min.", "Our DFT code, r²SCAN single point with band energies (14 atoms, 5×5×5 k-mesh, bands at 16 k-points): 11 s on 4 vCPUs (Intel Xeon).", "Its runs, timed or not, include those on the perfect crystal, and any on an element, but not those behind its hull of competing phases."]}}